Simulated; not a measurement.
{"material": "amorphous SiO₂/largely crystalline HfO₂ with an oxide layer of 75% W and 25% Mo", "family": "dipole layers between amorphous silica and largely crystalline hafnia", "design": {"dopant": "W", "codopant": "Mo", "share": 25}, "added_cations_1e14_per_cm2": {"Mo": 1.81, "W": 5.44}, "method": "Learned potentials made this structure. NEP89 quenched the two films, and PET-MAD relaxed them, and then, with every mass set to 25 u, melted the middle of the stack at 5000 K, held it at 3200 K for 4.5 ps, cooled it to 1400 K in 9 ps and then to 100 K, and relaxed it. r²SCAN at 500 eV (PAW, Γ point, dipole correction) then relaxed it for up to 12 steps, towards 0.12 eV/Å. Atoms tagged 0 stayed where the potentials put them, and those tagged 2 moved as one body. The undoped stacks' and crystalline oxides' values were calculated beforehand in the DFT code, with the same PAW files. A threshold shift is the vacuum step of a blank, which is the same stack with a layer of HfO₂, less this stack's.", "check_against_measurements": "This method missed its check: for six elements, differences between mean shifts were 0.32 V off, where 0.25 was allowed and predicting no change gives 0.44. That supports a large change's direction, and not its size. The other quantities are unchecked. No measured shift was compared for Mo. No measured shift was compared for W.", "limits": "There is no silicon channel, gate metal or fixed charge, and the layer was put at the interface by hand. The potentials have no explicit long-range electrostatics. PET-MAD's energies favour large dipoles more than r²SCAN's do, so it probably exaggerates differences between layers. The slab's free faces can set its gap. The melt's height is fixed by an assumed volume for each oxide, which the added thickness mostly repeats.", "note": "This is one small glass. Its step scatters from glass to glass by 0.6 to 1.2 V, depending on the layer, so only the mean of many is a prediction. A state's shares are as the DFT code divides it among the atoms, and another division would give other shares.", "zero_of_the_shifts": "The blank only adds HfO₂ to HfO₂, which should shift nothing, yet its vacuum step lies 0.26 ± 0.05 V from that of the stack with no layer, for an unknown cause. So the zero of these shifts is unsure by about that much, and those from the blank were mostly more negative than the measured ones. This layer's mean shift is negative from the blank and positive from the stack with no layer, so the calculation doesn't show which way it moves a threshold.", "threshold_shift_of_all_cells_V": {"mean": -0.197, "standard_error": 0.074, "cells": 125, "mean_from_the_stack_with_no_layer": 0.069}, "r2SCAN": {"vacuum_step_hafnia_less_silica_eV": -0.886, "slab_gap_eV": 2.864, "highest_filled_state_shares": {"Si": 0.0, "O": 0.95, "Hf": 0.04, "W": 0.0, "Mo": 0.0}, "lowest_empty_state_shares": {"Si": 0.0, "O": 0.37, "Hf": 0.04, "W": 0.39, "Mo": 0.19}, "threshold_shift_V": -1.026, "largest_force_left_eV_per_angstrom": 0.099, "dopants": {"Mo": {"effective_coordination_number": 3.8, "oxygen_bond_angstrom": 1.762, "share_of_its_oxygens_on_Si": 0.12, "share_of_its_oxygens_on_Hf": 0.5}, "W": {"effective_coordination_number": 4.24, "oxygen_bond_angstrom": 1.808, "share_of_its_oxygens_on_Si": 0.19, "share_of_its_oxygens_on_Hf": 0.44}}, "Si_O_Si_bridges": 45, "oxygens_on_one_Si": 6, "O_O_bonds": 0}, "structure_from_the_learned_potentials": {"cell_angstrom": [10.5, 10.5, 31.0], "elements": "Si Si O O O O Si Si O Si Si Si O O Si O O O O O Si Si Si O Si Si O O Si Si O Si O O O O O Si Si O O O O O O O O O O O Si O Si O O O Si O O O Si O O O O O O O O Si Si O O O O O O O O Hf Hf O Hf Hf O O Hf O O Hf Hf O O O Hf O O O O O O O Hf O O Hf Hf Hf Hf O O Hf Hf O O O Hf Hf O O O O O O Hf O O Hf Hf O O O O Hf O O Hf O O O Hf O Hf O O W O O O O O O O W W O O O O O Mo O W Mo O O O O O O O O O W W O", "tags": "01010001011101111101010101100000111011110001101110110101101000011001101012222211222222211221121212121111111222211221222111212212121221111122111111111111111111111111111111111111", "positions_angstrom": [[0.085, 1.847, 6.442], [1.047, 8.231, 9.516], [5.733, 1.923, 9.105], [1.732, 3.638, 11.482], [9.48, 2.924, 5.811], [9.494, 8.159, 6.382], [8.336, 3.964, 6.438], [1.101, 9.525, 12.296], [6.788, 7.422, 6.153], [3.27, 3.282, 11.57], [6.809, 2.036, 10.282], [3.534, 0.73, 13.364], [6.843, 3.628, 5.864], [2.929, 4.29, 15.762], [5.985, 7.665, 10.978], [2.013, 5.862, 13.78], [6.016, 6.112, 11.553], [10.311, 0.002, 12.583], [8.656, 5.58, 6.334], [7.717, 4.346, 12.99], [0.212, 9.227, 6.734], [0.201, 4.08, 11.519], [4.4, 2.756, 8.71], [10.086, 3.346, 12.818], [8.275, 7.118, 6.814], [8.624, 7.075, 9.944], [1.435, 9.244, 10.727], [4.267, 8.167, 5.371], [3.259, 9.254, 6.121], [3.869, 7.798, 8.49], [1.657, 8.867, 6.01], [5.261, 3.991, 6.125], [8.462, 1.706, 13.818], [8.338, 5.614, 10.612], [0.849, 8.062, 12.895], [4.216, 2.88, 5.5], [5.506, 8.857, 11.953], [6.167, 10.25, 12.438], [7.17, 4.934, 11.549], [3.78, 3.373, 10.05], [1.594, 2.156, 5.893], [10.28, 0.24, 6.246], [2.362, 7.375, 8.918], [4.911, 7.796, 9.748], [2.43, 10.111, 13.008], [8.092, 7.309, 8.435], [8.312, 1.727, 9.715], [3.485, 1.812, 12.173], [6.684, 3.567, 10.824], [3.715, 9.208, 7.692], [8.772, 3.32, 13.751], [7.557, 8.052, 10.688], [5.203, 6.975, 6.05], [7.062, 4.061, 17.237], [8.313, 3.641, 8.019], [7.664, 9.979, 12.933], [8.987, 0.166, 13.558], [0.012, 2.103, 8.044], [10.23, 7.361, 9.966], [4.516, 6.73, 7.49], [3.172, 1.799, 6.17], [5.078, 5.465, 5.425], [3.427, 1.845, 7.781], [0.207, 5.66, 11.937], [10.048, 3.628, 10.103], [3.462, 0.288, 5.614], [4.916, 3.97, 7.737], [5.068, 0.258, 13.535], [6.338, 0.942, 11.357], [9.313, 2.744, 8.912], [0.618, 6.524, 13.242], [0.502, 9.185, 8.352], [8.911, 3.877, 15.292], [4.319, 4.268, 23.816], [1.842, 2.513, 25.574], [4.651, 6.018, 25.628], [9.901, 2.51, 25.628], [1.842, 6.015, 25.574], [8.315, 7.26, 16.534], [9.454, 5.952, 20.248], [3.208, 9.515, 24.101], [7.091, 9.516, 25.572], [5.796, 7.764, 25.202], [0.545, 4.26, 25.203], [4.319, 0.766, 23.817], [1.791, 7.765, 23.615], [0.544, 7.761, 25.202], [8.543, 7.79, 20.111], [7.639, 9.782, 18.41], [0.547, 0.761, 25.204], [8.459, 9.514, 24.101], [5.675, 2.496, 21.844], [2.628, 3.712, 19.789], [9.571, 0.762, 23.816], [1.6, 4.24, 21.503], [7.041, 7.761, 23.615], [2.809, 9.6, 22.023], [1.842, 9.513, 25.574], [8.174, 9.646, 21.851], [7.093, 6.016, 25.575], [8.207, 4.11, 20.18], [8.196, 1.125, 20.053], [6.717, 4.318, 21.55], [0.627, 4.371, 17.05], [2.915, 2.509, 21.976], [1.599, 7.747, 21.497], [2.555, 4.205, 17.806], [3.208, 6.017, 24.101], [5.794, 0.764, 25.203], [4.65, 9.514, 25.628], [7.089, 2.513, 25.573], [4.255, 9.543, 19.94], [6.89, 7.822, 21.41], [9.902, 6.012, 25.626], [1.791, 4.264, 23.618], [9.075, 5.505, 18.159], [8.458, 2.511, 24.102], [8.459, 6.012, 24.1], [4.648, 2.517, 25.629], [3.262, 7.801, 20.491], [4.898, 9.662, 17.851], [0.098, 4.089, 20.012], [9.569, 4.26, 23.817], [5.631, 9.517, 21.568], [3.208, 2.516, 24.101], [7.041, 0.763, 23.616], [6.409, 1.397, 16.484], [5.794, 4.265, 25.204], [6.74, 0.756, 21.499], [7.039, 4.266, 23.618], [8.22, 5.983, 21.919], [1.791, 0.766, 23.616], [9.57, 7.763, 23.814], [4.378, 6.164, 20.134], [0.415, 6.014, 21.68], [2.98, 5.756, 21.822], [4.25, 2.46, 20.34], [8.278, 2.512, 22.003], [4.32, 7.766, 23.814], [9.901, 9.512, 25.628], [1.596, 0.685, 21.471], [0.073, 1.085, 19.959], [9.261, 9.784, 19.948], [5.754, 6.115, 21.736], [7.339, 7.304, 13.926], [1.702, 1.075, 16.047], [9.961, 6.588, 14.372], [2.993, 0.761, 20.054], [5.286, 3.757, 15.023], [9.268, 9.608, 14.797], [3.5, 5.796, 18.35], [0.412, 9.396, 21.165], [10.158, 9.308, 18.204], [1.149, 8.284, 17.978], [9.484, 2.575, 20.49], [2.637, 9.028, 18.565], [5.273, 4.252, 20.083], [4.561, 6.415, 14.69], [5.637, 7.735, 19.753], [0.289, 2.519, 21.872], [9.383, 4.125, 17.135], [3.994, 4.31, 12.623], [8.617, 7.798, 14.942], [6.452, 10.109, 17.194], [1.465, 9.879, 16.423], [3.116, 1.34, 14.824], [9.28, 2.736, 18.19], [6.765, 9.195, 15.789], [4.429, 3.09, 17.785], [0.25, 1.659, 15.334], [1.262, 7.18, 16.659], [2.019, 2.068, 17.48], [0.732, 7.174, 19.46], [3.606, 5.08, 14.306], [5.772, 3.104, 16.593], [5.482, 0.884, 19.84]]}, "structure_after_r2SCAN": {"cell_angstrom": [10.5, 10.5, 31.0], "elements": "Si Si O O O O Si Si O Si Si Si O O Si O O O O O Si Si Si O Si Si O O Si Si O Si O O O O O Si Si O O O O O O O O O O O Si O Si O O O Si O O O Si O O O O O O O O Si Si O O O O O O O O Hf Hf O Hf Hf O O Hf O O Hf Hf O O O Hf O O O O O O O Hf O O Hf Hf Hf Hf O O Hf Hf O O O Hf Hf O O O O O O Hf O O Hf Hf O O O O Hf O O Hf O O O Hf O Hf O O W O O O O O O O W W O O O O O Mo O W Mo O O O O O O O O O W W O", "tags": "01010001011101111101010101100000111011110001101110110101101000011001101012222211222222211221121212121111111222211221222111212212121221111122111111111111111111111111111111111111", "positions_angstrom": [[0.085, 1.847, 6.442], [1.06, 8.237, 9.51], [5.733, 1.923, 9.105], [1.671, 3.248, 11.537], [9.48, 2.924, 5.811], [9.494, 8.159, 6.382], [8.336, 3.964, 6.438], [1.167, 9.523, 12.251], [6.788, 7.422, 6.153], [3.255, 3.163, 11.565], [6.821, 2.047, 10.269], [3.632, 0.657, 13.37], [6.843, 3.628, 5.864], [2.825, 4.245, 15.666], [5.988, 7.676, 10.952], [2.153, 5.992, 13.756], [6.0, 6.115, 11.494], [10.383, 0.004, 12.51], [8.656, 5.58, 6.334], [7.592, 4.311, 12.974], [0.212, 9.227, 6.734], [0.269, 4.016, 11.478], [4.4, 2.756, 8.71], [10.012, 3.51, 12.799], [8.275, 7.118, 6.814], [8.633, 7.091, 9.947], [1.509, 9.26, 10.688], [4.267, 8.167, 5.371], [3.259, 9.254, 6.121], [3.869, 7.798, 8.49], [1.657, 8.867, 6.01], [5.261, 3.991, 6.125], [8.474, 1.681, 13.691], [8.389, 5.65, 10.682], [0.84, 8.058, 12.819], [4.216, 2.88, 5.5], [5.526, 8.874, 11.926], [6.232, 10.246, 12.409], [7.159, 4.947, 11.523], [3.737, 3.345, 10.044], [1.594, 2.156, 5.893], [10.28, 0.24, 6.246], [2.362, 7.375, 8.918], [4.904, 7.818, 9.74], [2.502, 10.064, 12.991], [8.092, 7.309, 8.435], [8.324, 1.718, 9.712], [3.643, 1.738, 12.181], [6.716, 3.599, 10.738], [3.715, 9.208, 7.692], [8.691, 3.31, 13.685], [7.553, 8.07, 10.662], [5.203, 6.975, 6.05], [6.869, 3.991, 17.132], [8.313, 3.641, 8.019], [7.749, 9.957, 12.812], [9.053, 0.147, 13.481], [0.012, 2.103, 8.044], [10.232, 7.401, 9.988], [4.516, 6.73, 7.49], [3.172, 1.799, 6.17], [5.078, 5.465, 5.425], [3.427, 1.845, 7.781], [0.568, 5.596, 11.757], [10.066, 3.637, 10.072], [3.462, 0.288, 5.614], [4.916, 3.97, 7.737], [5.168, 0.204, 13.566], [6.355, 0.975, 11.365], [9.313, 2.744, 8.912], [0.755, 6.486, 13.098], [0.502, 9.185, 8.352], [8.768, 3.785, 15.247], [4.047, 4.156, 23.701], [1.57, 2.4, 25.458], [4.379, 5.905, 25.512], [9.629, 2.398, 25.513], [1.57, 5.903, 25.459], [8.347, 7.09, 16.263], [9.22, 5.847, 20.175], [2.936, 9.402, 23.986], [6.819, 9.404, 25.457], [5.524, 7.651, 25.087], [0.273, 4.148, 25.088], [4.047, 0.653, 23.702], [1.519, 7.653, 23.5], [0.272, 7.649, 25.087], [8.335, 7.685, 20.01], [7.464, 9.609, 18.29], [0.275, 0.648, 25.088], [8.187, 9.401, 23.985], [5.422, 2.364, 21.714], [2.391, 3.581, 19.663], [9.299, 0.65, 23.7], [1.367, 4.137, 21.382], [6.769, 7.649, 23.5], [2.493, 9.466, 21.965], [1.57, 9.4, 25.458], [7.92, 9.538, 21.726], [6.821, 5.904, 25.46], [7.964, 3.995, 20.081], [7.966, 1.015, 19.925], [6.454, 4.208, 21.433], [0.444, 4.323, 16.971], [2.66, 2.39, 21.85], [1.406, 7.656, 21.379], [2.36, 4.096, 17.69], [2.936, 5.905, 23.986], [5.522, 0.651, 25.088], [4.378, 9.401, 25.512], [6.817, 2.4, 25.457], [4.098, 9.426, 19.663], [6.652, 7.711, 21.273], [9.63, 5.899, 25.51], [1.519, 4.152, 23.502], [8.845, 5.438, 18.098], [8.186, 2.398, 23.986], [8.187, 5.9, 23.985], [4.376, 2.405, 25.514], [3.091, 7.754, 20.39], [4.756, 9.539, 17.608], [-0.143, 3.988, 19.929], [9.297, 4.147, 23.702], [5.385, 9.402, 21.375], [2.936, 2.404, 23.985], [6.769, 0.651, 23.501], [6.374, 1.29, 16.416], [5.521, 4.153, 25.089], [6.496, 0.635, 21.362], [6.767, 4.153, 23.502], [7.955, 5.875, 21.806], [1.519, 0.654, 23.501], [9.298, 7.65, 23.698], [4.144, 6.075, 20.013], [0.183, 5.923, 21.57], [2.728, 5.673, 21.685], [4.01, 2.329, 20.221], [8.019, 2.387, 21.884], [4.048, 7.653, 23.699], [9.629, 9.399, 25.512], [1.369, 0.553, 21.362], [-0.148, 0.992, 19.864], [9.048, 9.682, 19.831], [5.502, 6.018, 21.614], [7.47, 7.3, 13.666], [1.638, 0.974, 15.893], [10.004, 6.383, 14.114], [2.784, 0.585, 19.953], [5.163, 3.573, 14.904], [9.302, 9.532, 14.684], [3.244, 5.71, 18.239], [0.18, 9.275, 21.026], [10.02, 9.278, 18.099], [0.944, 8.173, 17.85], [9.249, 2.465, 20.403], [2.507, 8.841, 18.352], [5.014, 4.14, 19.977], [4.7, 6.255, 14.733], [5.448, 7.593, 19.577], [0.031, 2.425, 21.782], [9.199, 4.071, 17.076], [3.912, 4.282, 12.557], [8.756, 7.679, 14.719], [6.348, 9.966, 17.018], [1.358, 9.795, 16.276], [3.187, 1.231, 14.84], [9.091, 2.655, 18.086], [6.728, 9.063, 15.636], [4.257, 2.973, 17.638], [0.268, 1.529, 15.008], [0.932, 7.14, 16.47], [1.81, 1.972, 17.346], [0.557, 7.065, 19.323], [3.638, 5.024, 14.274], [5.636, 2.96, 16.497], [5.268, 0.785, 19.66]]}, "run_times": ["melt and quench of 2 cells with the learned potential PET-MAD, 64 runs (176 atoms): 2,081 to 5,469 s each on 4 vCPUs (AMD EPYC, Intel Xeon).", "r²SCAN relaxation, 127 runs (176 atoms): 154 to 815 s each on 16 vCPUs (AMD EPYC, Intel Xeon).", "HSE06 single point, 4 runs (176 atoms): 682 to 804 s each on 16 vCPUs (AMD EPYC, Intel Xeon)."]}